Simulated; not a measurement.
{"step": "Si–F + H₂O → Si–OH + HF", "site": "a dangling bond on Si, backed by three Si", "place": "0.6 Å into the Si from interface 4, the lower (001) face of Si under SiO₂", "stack": "HfO₂/SiO₂ on Si(001)", "series": ["water at one passivated site (at H116, a dangling bond on Si, backed by three Si) in a stack of HfO₂/SiO₂ on Si(001), by the passivant", "the step X–F + H₂O → X–OH + HF (X is the site's own atom), at the dangling bonds in a stack of HfO₂/SiO₂ on Si(001)", "X–F + H₂O → X–OH + HF (X is the site's own atom), at the dangling bond that H116 leaves in a stack of HfO₂/SiO₂ on Si(001), and in stacks of the same bonding, by the channel's share of Ge"], "model": "The clean cell has 289 atoms and is 10.9 × 10.9 Å in the plane. It repeats 16 Å of Si, 6 Å of amorphous SiO₂, 10 Å of amorphous HfO₂ and 6 Å of amorphous SiO₂, with no vacuum. The cell is a periodic stack of 16 Å of Si(001), at its own r²SCAN lattice in the plane, and 10 Å of amorphous HfO₂, of about 9.5 g/cm³, with 6 Å of amorphous SiO₂ between them on each side. The channel's two faces have 24 Si–O and 4 Si–H bonds, and 2 Si–Si between their own atoms. The film has just enough oxygen to close every shell. The learned potentials NEP89 and PET-MAD melted the film and cooled it over about 160 ps, with restraints that kept the faces' chosen bonds, the layers and a small dipole, and kept it from crystallising. It was chosen from several such quenches for a clean gap and a weak field in the channel, in r²SCAN. r²SCAN made and undid 24 defects in it, to let it settle, and relaxed its atoms and its period. A real interface has many local structures, and this is only one model.", "method": "Plane-wave PAW DFT in our DFT code, with waves that fade out about a cutoff of 510 eV and end at 561, the one k-point (¼, ¼, ¼) and 0.01 eV of Gaussian smearing. A model of springs sketched routes for this step, with its possible partners and the sides from which they meet. A learned potential followed those, and proposed 4 routes. The meta-GGA r²SCAN took a single point at each one's top, and relaxed the ends of each, with all atoms free in a fixed lattice. It ran a climbing-image nudged elastic band of five inner images on 1 of them. The screened hybrid HSE06 then relaxed that route's ends and band again. The values in the double range-separated hybrid HISS are single points on HSE06's structures. The values in r²SCAN+rVV10 and the GGA RPBE are single points on r²SCAN's structures. The periodic images of each stage's fitted dipole are removed by this study's own model of layered dielectrics. Every functional's start, top and end were solved with a search for lower electronic states. This is one step at one site of one model, and another mechanism can be lower. The energies have no vibrations, tunnelling or temperature.", "known_errors": "Against 10 measured activation energies of H₂'s reaction with dangling bonds and of the H's loss, with zero-point terms, HSE06 was 0.35 eV off on average (16% of their size). That missed our marks, but beat predicting no change between like cases. The others' mean misses were: HISS 0.36 eV (17%), r²SCAN 0.39 eV (18%). At the Si and Ge of a channel, its barriers counted from H₂ in the gas were on average 0.33 eV too low (21%), and its energies to free an H atom 0.48 eV too high (18%). Some of the measured barriers count from H₂ dissolved in the oxide, which could move that first error by 0.1 eV (6%) either way. Those are all in Si, SiGe, SiC or SiO₂, and no other material's, passivant's or step's energy was checked. In 162 cases drawn at random, a wider search from another seed found a top over 0.1 eV lower in r²SCAN for 11, by up to 1.05 eV (65% of its barrier). In 124 cases, VASP's r²SCAN barrier on the same structures differed by 0.01 eV on average (0.9%). A site alone was relaxed once from the clean stack's structure, with no search for lower forms. ", "conventions": "The reaction energy is the end's less the start's. Each is this route's own local minimum, with the reactants or the products side by side, and their lowest form can lie well under it. Atoms keep their numbers in the clean stack, but for added ones and the site's own H, which follow those, and z runs across the layers. Each near atom is given in one periodic image, so a bond may cross the cell's edge. An IAO charge is an atom's charge in our DFT code's intrinsic atomic orbitals.", "bonds_in_HSE06": {"broken": ["Si6–F290", "O291–H293"], "formed": ["Si6–O291", "F290–H293"]}, "barrier_eV": {"HSE06": 1.33, "HISS": 1.43, "r²SCAN": 1.33, "r²SCAN+rVV10": 1.32, "RPBE": 1.25}, "reverse_barrier_eV": {"HSE06": 1.0, "HISS": 1.09, "r²SCAN": 1.01, "r²SCAN+rVV10": 1.01, "RPBE": 0.91}, "reaction_energy_eV": {"HSE06": 0.33, "HISS": 0.34, "r²SCAN": 0.32, "r²SCAN+rVV10": 0.31, "RPBE": 0.34}, "eV over the neutral passivated site alone and H₂O in the gas": {"start": {"HSE06": 0.44, "HISS": 0.38, "r²SCAN": 0.21, "r²SCAN+rVV10": -0.01, "RPBE": 0.97}, "top": {"HSE06": 1.77, "HISS": 1.81, "r²SCAN": 1.54, "r²SCAN+rVV10": 1.31, "RPBE": 2.22}, "end": {"HSE06": 0.77, "HISS": 0.72, "r²SCAN": 0.53, "r²SCAN+rVV10": 0.3, "RPBE": 1.31}}, "agreement_of_the_functionals": {"spread_of_the_barrier": "0.18 eV, or 14% of HSE06's barrier", "all_give_the_reaction_energy_one_sign": true}, "paths": {"HSE06": {"distance_along_it_angstrom": [0.0, 1.83, 3.53, 4.45, 6.37, 7.71, 9.0], "uncorrected_energy_eV": [0.0, 0.42, 1.01, 1.03, 1.33, 0.72, 0.33], "lengths_angstrom": {"Si6–F290": [1.62, 1.64, 2.55, 2.69, 2.68, 3.17, 3.04], "Si6–O291": [2.67, 2.26, 1.85, 1.83, 1.78, 1.67, 1.66], "F290–H293": [2.66, 2.16, 2.6, 2.73, 1.34, 0.93, 0.95], "O291–H293": [0.96, 0.97, 0.99, 1.0, 1.06, 1.85, 2.97]}}, "r²SCAN": {"distance_along_it_angstrom": [0.0, 1.75, 3.46, 4.44, 6.29, 7.64, 8.96], "uncorrected_energy_eV": [0.0, 0.37, 1.01, 1.02, 1.33, 0.7, 0.32], "lengths_angstrom": {"Si6–F290": [1.62, 1.64, 2.54, 2.69, 2.69, 3.21, 3.07], "Si6–O291": [2.64, 2.28, 1.86, 1.83, 1.79, 1.67, 1.66], "F290–H293": [2.67, 2.17, 2.61, 2.69, 1.38, 0.94, 0.96], "O291–H293": [0.97, 0.97, 1.0, 1.0, 1.06, 1.84, 2.98]}}}, "hydrogen's_vibrations_in_r²SCAN": {"moving_atoms_with_all_others_held": ["H293"], "harmonic_modes_per_cm": {"start": [457, 1134, 3640], "top": [1085, 1117, 2218], "end": [692, 1010, 3111]}, "note": "The top's unstable mode needs atoms that are held here, so it isn't among these, and the top's zero-point term keeps a mode too many.", "zero_point_energy_to_add_eV": {"barrier": {"H": -0.05, "D": -0.036}, "reverse_barrier": {"H": -0.024, "D": -0.017}, "reaction_energy": {"H": -0.026, "D": -0.018}}}, "rates": {"about": "Estimates as (kT/h) exp(−barrier/kT), with any zero-point term above, and with no entropy or tunnelling. They are for atoms that already lie as at that end, so the supply of a reactant isn't in them. A barrier under 0.15 eV has none, nor has a path with no top between its ends, or an end that is held or that lies over a dip. The isotope ratio is from the harmonic partition functions of the modes above. An error of 0.1 eV is a factor of 18 at 125 °C, and of 6 at 400 °C.", "forward at 125 °C": {"log10_per_second": {"HSE06": -3.3, "HISS": -4.5, "r²SCAN": -3.3, "r²SCAN+rVV10": -3.2, "RPBE": -2.3}, "spread_in_decades": 2.2, "rate_over_that_with_D_for_every_moving_H": 1.7}, "forward at 400 °C": {"log10_per_second": {"HSE06": 3.6, "HISS": 2.8, "r²SCAN": 3.6, "r²SCAN+rVV10": 3.6, "RPBE": 4.2}, "spread_in_decades": 1.4, "rate_over_that_with_D_for_every_moving_H": 1.4}, "reverse at 125 °C": {"log10_per_second": {"HSE06": 0.6, "HISS": -0.6, "r²SCAN": 0.4, "r²SCAN+rVV10": 0.4, "RPBE": 1.7}, "spread_in_decades": 2.3, "rate_over_that_with_D_for_every_moving_H": 1.3}, "reverse at 400 °C": {"log10_per_second": {"HSE06": 5.8, "HISS": 5.2, "r²SCAN": 5.8, "r²SCAN+rVV10": 5.8, "RPBE": 6.5}, "spread_in_decades": 1.3, "rate_over_that_with_D_for_every_moving_H": 1.2}}, "electrons_in_HSE06": {"gap of Si, eV": 1.13, "start": {"iao_charges": {"F290": -0.53, "O291": -0.74, "H292": 0.39, "H293": 0.39, "Si6": 0.6}}, "top": {"iao_charges": {"F290": -0.55, "O291": -0.65, "H292": 0.43, "H293": 0.41, "Si6": 0.37}}, "end": {"iao_charges": {"F290": -0.51, "O291": -0.81, "H292": 0.41, "H293": 0.44, "Si6": 0.53}}}, "ends_in_HSE06": {"start": [{"atom": "F290", "bonds_angstrom": {"Si6": 1.616}}, {"atom": "O291", "bonds_angstrom": {"H293": 0.962, "H292": 0.968}, "bond_angles_degrees": [101.5]}, {"atom": "H292", "bonds_angstrom": {"O291": 0.968}}, {"atom": "H293", "bonds_angstrom": {"O291": 0.962}}, {"atom": "Si6", "bonds_angstrom": {"F290": 1.616, "Si16": 2.323, "Si9": 2.334, "Si5": 2.409}, "bond_angles_degrees": [95.1, 108.8, 109.7, 111.4, 111.9, 119.0]}], "end": [{"atom": "F290", "bonds_angstrom": {"H293": 0.954}}, {"atom": "O291", "bonds_angstrom": {"H292": 0.96, "Si6": 1.66}, "bond_angles_degrees": [117.4]}, {"atom": "H292", "bonds_angstrom": {"O291": 0.96}}, {"atom": "H293", "bonds_angstrom": {"F290": 0.954}}, {"atom": "Si6", "bonds_angstrom": {"O291": 1.66, "Si16": 2.323, "Si9": 2.345, "Si5": 2.452}, "bond_angles_degrees": [106.6, 108.0, 108.6, 109.3, 109.8, 114.4]}]}, "near_atoms_in_HSE06_angstrom": {"start": {"H293": [1.83, 2.18, 0.51], "O291": [1.09, 2.6, 0.96], "F290": [-0.31, 0.68, 0.05], "H292": [0.73, 3.16, 0.26], "Si6": [-0.56, 0.62, 1.65], "O276": [0.85, 0.36, -2.11], "O111": [2.03, -1.24, -0.16], "Si5": [-2.21, -1.14, 1.55], "Si131": [-0.7, 0.92, -2.33], "O161": [-1.94, 0.01, -1.89], "Si243": [2.14, -0.58, -1.64], "Si9": [1.33, -0.14, 2.78], "O213": [-1.04, 2.41, -1.8], "O115": [-2.53, -1.66, 0.02], "Si1": [2.81, -1.14, 1.3], "Si185": [-2.88, -1.25, -1.49], "O232": [2.15, -1.78, -2.74], "Si14": [-1.19, -2.91, 2.64], "Si16": [-1.37, 2.5, 2.73], "O118": [0.1, -4.18, -0.42], "O199": [-2.43, -2.44, -2.49], "O109": [4.04, -0.1, 1.05], "Si257": [-2.19, 3.55, -1.58], "O113": [3.25, 3.5, -0.21], "O157": [2.66, 2.78, -2.63], "Si8": [-0.17, -4.51, 1.18], "O180": [1.19, 4.51, -1.25], "Si203": [2.72, 4.05, -1.64], "Si3": [3.31, 4.24, 1.26], "O108": [-1.27, 5.18, 1.1], "Si154": [0.09, -5.25, -1.66], "Si12": [4.27, 2.6, 2.61], "Si11": [1.52, 5.29, 2.45]}, "top, those over 0.1 Å from the start": {"H293": [0.0, 0.0, 0.0], "O291": [0.01, 1.03, 0.26], "F290": [-0.48, -1.24, 0.17], "H292": [0.82, 1.52, 0.04], "Si6": [-0.5, 0.77, 1.95], "O111": [2.1, -1.16, -0.16], "Si5": [-1.96, -1.11, 1.35], "Si9": [1.44, -0.11, 2.87], "O115": [-2.85, -1.62, 0.05], "Si16": [-1.37, 2.66, 2.85], "O113": [3.03, 3.39, -0.14], "O180": [1.12, 4.46, -1.33], "Si203": [2.64, 3.96, -1.61]}, "end, those over 0.1 Å from the start": {"H293": [0.69, -1.64, -0.15], "O291": [0.06, 1.26, 0.1], "F290": [-0.26, -1.7, -0.23], "H292": [0.3, 2.18, 0.01], "Si6": [-0.48, 0.74, 1.58], "Si5": [-2.15, -1.06, 1.47], "O161": [-1.91, 0.04, -1.78], "Si243": [2.19, -0.5, -1.68], "O213": [-1.09, 2.45, -1.9], "O115": [-2.77, -1.61, 0.06], "O118": [0.18, -4.29, -0.41], "O113": [3.05, 3.4, -0.14], "O180": [1.1, 4.38, -1.36], "Si203": [2.64, 3.94, -1.63]}}, "run_times": ["r²SCAN relaxation in our DFT code (289 atoms): 156 s on 16 vCPUs (AMD EPYC).", "r²SCAN single point with a search for lower states in our DFT code, 5 runs (289 to 292 atoms): 184 to 438 s each on 32 vCPUs (AMD EPYC, Intel Xeon).", "sketches of the reaction's routes from a model of springs: 5 s on 2 vCPUs (AMD EPYC).", "searches for saddles and their ends with a learned potential, and not DFT (292 atoms): 54 s on one shared H100.", "r²SCAN single point in our DFT code, 4 runs (292 atoms): 78 to 675 s each on 16 vCPUs (AMD EPYC, Intel Xeon).", "r²SCAN relaxation of a reaction's end in our DFT code, 9 runs (289 to 292 atoms): 100 to 1,063 s each on 16 vCPUs (AMD EPYC, Intel Xeon).", "r²SCAN elastic band in our DFT code (292 atoms): 875 s on 32 vCPUs (AMD EPYC).", "HSE06 relaxation in our DFT code (289 atoms): 481 s on 32 vCPUs (AMD EPYC).", "HSE06 single point with a search for lower states in our DFT code, 4 runs (289 to 292 atoms): 74 to 85 s each on one H100.", "HSE06 relaxation of a reaction's end in our DFT code, 2 runs (292 atoms): 24 to 25 s each on one H100.", "HSE06 elastic band in our DFT code (292 atoms): 200 s on one H100.", "HSE06 relaxation of a reaction's end in our DFT code (289 atoms): 27 s on one H200.", "HSE06 single point with a search for lower states in our DFT code (289 atoms): 75 s on one H200.", "HISS single point with a search for lower states in our DFT code, 4 runs (289 to 292 atoms): 95 to 115 s each on one H100.", "HISS single point with a search for lower states in our DFT code (289 atoms): 100 s on one H200.", "RPBE single point with a search for lower states in our DFT code, 5 runs (289 to 292 atoms): 85 to 250 s each on 32 vCPUs (AMD EPYC).", "r²SCAN+rVV10 single point with a search for lower states in our DFT code, 5 runs (289 to 292 atoms): 104 to 162 s each on 32 vCPUs (AMD EPYC).", "r²SCAN displacements of hydrogen in our DFT code, 3 runs (292 atoms): 451 to 776 s each on 16 vCPUs (Intel Xeon)."]}